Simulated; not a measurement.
{"formula": "Sr6CdHf(BO3)6", "space_group": "R-3", "property": "lattice thermal conductivity", "of": {"temperature_K": 300}, "method": {"name": "the phonons' Boltzmann equation with three-phonon, four-phonon and isotope scattering, and wave-like tunnelling between branches, on forces from r²SCAN", "program": "The DFT code, phono3py 4.13 and FourPhonon 1.3, with our own scripts for the force constants", "known_error": "In our test of r²SCAN near 300 K on 44 crystals that are bonded in three dimensions, it lay typically 13% above single crystals' measured values and 50% above polycrystals', and one in ten was off by a factor of 2."}, "notes": ["The crystal is taken as perfectly ordered, and any mixing of its elements on one kind of site, as in a solid solution, would usually lower the conductivity, and greatly if their masses differ widely.", "The conductivity is a mean over directions, for the perfect lattice as it is at 0 K, whether or not that survives to this temperature.", "The force constants were fitted to the forces in 48 randomly displaced supercells, with Born charges found by perturbation theory with r²SCAN.", "The strongest bonds set the cubic forces' share, which says little of a loosely held atom.", "The carriers' medians are weighted by the heat that each mode carries, and that of the free path needn't be the product of the other two. These medians follow whichever modes still carry the heat, so more scattering can raise them.", "Branches are counted from the lowest at each wavevector.", "The phonons' mesh has 135 wavevectors, and a listed mode's share of the heat is that of all its equivalent wavevectors together. The modes nearest Γ also stand for the longer waves that the mesh misses, so their shares, and those of the lowest frequencies, depend on the mesh.", "Tunnelling between branches is in the conductivity, and is left out of the shares of the heat and of the medians.", "Wavevectors q are in the reciprocal axes of the conventional cell.", "The values leave out spin–orbit coupling.", "The remaining notes are on the crystal's structure and ground state.", "The gap in r²SCAN is typically 20 to 30% too narrow, by our tests."], "structure": {"cell": {"a": 12.229, "c": 9.318}, "sites": [["Sr", "18f", 0.0343, 0.467, 0.3125], ["Cd", "3a", 0, 0, 0], ["Hf", "3b", 0, 0, 0.5], ["B", "18f", 0.0599, 0.1947, 0.2364], ["O", "18f", 0.0092, 0.265, 0.1883], ["O", "18f", 0.031, 0.8666, 0.1533], ["O", "18f", 0.0443, 0.1591, 0.3817]], "relaxed_in": "r²SCAN", "starting_structure": "a calculated one from the Materials Cloud three-dimensional crystals database, as copied in the data set Massive Atomic Diversity"}, "values": {"conductivity_W_per_m_K": 1.6, "conductivity_by_axis_W_per_m_K": {"a": 1.4, "b": 1.4, "c": 1.8}, "isotopically_pure_conductivity_W_per_m_K": 1.6, "conductivity_in_100_nm_grains_W_per_m_K": 1.3, "conductivity_by_axis_within_one_100_nm_grain_W_per_m_K": {"a": 1.2, "b": 1.2, "c": 1.5}, "frequency_below_which_heat_is_carried_in_100_nm_grains_cm-1": {"50%": 50, "90%": 159}, "percent_of_heat_by_the_lowest_three_branches_in_100_nm_grains": 77, "lattice_thermal_diffusivity_mm2_per_s": 0.69, "isochoric_heat_capacity_MJ_per_m3_K": 2.26, "heat_carriers": {"median_free_path_nm": 18, "median_speed_km_per_s": 2.7, "median_lifetime_ps": 5.2, "percent_of_heat_capacity_that_carries_half_the_heat": 0.54}, "frequency_below_which_heat_is_carried_cm-1": {"50%": 45, "90%": 129}, "percent_of_heat_by_frequency_cm-1": {"0 to 25": 7, "25 to 50": 46, "50 to 75": 28, "75 to 100": 5, "100 to 125": 4, "125 to 150": 2, "150 to 175": 1, "175 to 200": 1, "200 to 225": 1, "225 to 250": 1, "over 250": 5}, "percent_of_heat_by_branch": {"1": 31, "2": 33, "3": 17, "4": 1, "5": 1, "6": 0, "7 to 96": 17}, "modes_that_carry_the_most_heat": [{"branch": 2, "at": "q = (1/3, 0, 0)", "equivalent_wavevectors": 6, "frequency_cm-1": 35, "speed_km_per_s": 3.2, "lifetime_ps": 10, "percent_of_heat": 8.3}, {"branch": 3, "at": "q = (1/3, 0, 0)", "equivalent_wavevectors": 6, "frequency_cm-1": 51, "speed_km_per_s": 4.4, "lifetime_ps": 4.2, "percent_of_heat": 6.7}, {"branch": 1, "at": "q = (0, 1/3, 1/5)", "equivalent_wavevectors": 6, "frequency_cm-1": 34, "speed_km_per_s": 2.7, "lifetime_ps": 13, "percent_of_heat": 6.5}, {"branch": 2, "at": "q = (0, 1/3, 1/5)", "equivalent_wavevectors": 6, "frequency_cm-1": 37, "speed_km_per_s": 2.8, "lifetime_ps": 13, "percent_of_heat": 6.4}, {"branch": 1, "at": "q = (1/3, 0, 0)", "equivalent_wavevectors": 6, "frequency_cm-1": 26, "speed_km_per_s": 2.5, "lifetime_ps": 12, "percent_of_heat": 6.1}, {"branch": 2, "at": "q = (1/3, 0, 1/5)", "equivalent_wavevectors": 6, "frequency_cm-1": 37, "speed_km_per_s": 2.8, "lifetime_ps": 9.1, "percent_of_heat": 4.5}, {"branch": 3, "at": "q = (0, 0, 1/5)", "equivalent_wavevectors": 2, "frequency_cm-1": 42, "speed_km_per_s": 5.5, "lifetime_ps": 7.8, "percent_of_heat": 4.3}, {"branch": 2, "at": "q = (0, 0, 1/5)", "equivalent_wavevectors": 2, "frequency_cm-1": 22, "speed_km_per_s": 3.1, "lifetime_ps": 21, "percent_of_heat": 3.5}], "heat_capacity_weighted_anharmonic_linewidth_percent_of_frequency": 3.7, "cubic_forces_at_classical_thermal_displacements_percent_of_harmonic": 14, "four_phonon_percent_of_heat_carrying_phonons_scattering": 11, "tunnelling_percent_of_conductivity": 27}, "ground_state": {"method": "r²SCAN", "program": "dft", "energy_above_hull_meV_per_atom": 0, "magnetic_order": "none"}, "notes_on_the_results": {"notes": ["The conductivity would be 9% higher without four-phonon scattering, and unchanged in the relaxation-time approximation.", "Our own correction for the longest sound waves, which phono3py's mesh samples poorly, gives 16% of the conductivity.", "The grains' walls are taken to scatter every phonon. The conductivity in grains includes 0.43 W/(m K) of tunnelling, which was calculated again with the walls' scattering added to the modes' widths. The values by axis within one grain include tunnelling.", "Tunnelling isn't calculated again for the mean values without four-phonon scattering and with one isotope of each element, but is held at 0.43 W/(m K).", "By the fitted force constants, the lowest optical mode at Γ is 81 cm⁻¹, with 77% of its kinetic energy on Sr and 13% on O; and the lowest mode of the waves that double the cell, at q = (1/2, 0, 1/2), is 55 cm⁻¹, with 54% of its kinetic energy on Sr, 26% on Hf and 17% on O. A mode can be low because its atoms are heavy, so these shares needn't show which atom is held most loosely.", "A separate calculation of its harmonic spectrum, by frozen waves, found no imaginary mode at its own wavevectors."]}, "run_times": {"this_property": ["Drawing of randomly displaced supercells: 3 s on 4 vCPUs (Intel Xeon).", "r²SCAN single point, 50 runs: from 8 s (96 atoms, 4 k-points) to 48 s (160 atoms, 2×2×2 k-mesh) on 16 vCPUs (AMD EPYC), summing to 15 min.", "r²SCAN single point, 2 runs (96 atoms, 2 k-points): 27 to 28 s each on 4 vCPUs (AMD EPYC).", "r²SCAN DFPT permittivity and Born charges with their ground state (32 atoms, 3×3×3 k-mesh, further k-points of its own for the field's response): 21 s on 16 vCPUs (AMD EPYC).", "phono3py and FourPhonon, phonon Boltzmann transport with three-phonon scattering and randomly sampled four-phonon processes, after a fit of force constants to given forces (32 atoms, 135 three-phonon q-points): 7.6 min on 16 vCPUs (AMD EPYC).", "Together these used 6.3 vCPU-hours."]}}